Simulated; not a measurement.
{"formula": "CeFe4P12", "space_group": "Im-3", "property": "the elastic constants, and the bulk, shear and Young's moduli", "method": {"name": "small strains, starting from the crystal as relaxed in rVV10", "program": "VASP 6.6.1", "run_in": "rVV10", "as_run": ["VASP strained the relaxed crystal, in rVV10."], "in_general": "The cell is strained slightly along each independent direction, its atoms are relaxed, and the elastic constants are read from the stresses, in the ground state's own method and magnetic order. The moduli are Hill's means for a dense polycrystal at 0 K. They say how a perfect crystal gives at first, and nothing of when it yields or breaks. Our DFT code, VASP or ABINIT gives the forces and stresses, and our own scripts fit the constants to them. Outside our DFT code they also relax the atoms, and they correct VASP's stress for its cutoff."}, "notes": ["VASP strained the relaxed crystal, in rVV10."], "structure": {"cell": {"a": 7.877}, "sites": [["Ce", "2a", 0, 0, 0], ["Fe", "8c", 0.25, 0.25, 0.25], ["P", "24g", 0, 0.1502, 0.3508]], "relaxed_in": "rVV10", "starting_structure": "a calculated one from the Materials Project"}, "values": {"bulk_modulus_in_GPa": 144, "shear_modulus_in_GPa": 125, "Young's_modulus_in_GPa": 291}, "notes_on_the_results": {"notes": ["Elastic constants in GPa (atoms relaxed under strains of about 1%): C₁₁ = 321, C₁₂ = 55.4, C₄₄ = 120.", "A polycrystal, by Hill's mean: bulk modulus 144 GPa, shear modulus 125 GPa, Young's modulus 291 GPa, Poisson's ratio 0.16."]}, "run_times": {"this_calculation": ["The learned potential PET-OMat, finite-difference Hessian to precondition DFT's relaxation, 2 runs (17 atoms): 8 s each on 4 vCPUs (Intel Xeon).", "VASP, rVV10 relaxation in a fixed cell for the elastic constants, 2 runs (17 atoms, 9×9×9 k-mesh, 3 steps): 42 to 46 min each on 32 vCPUs.", "Together these used 47 vCPU-hours."]}}